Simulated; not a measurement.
{"formula": "ScPaGe2O8", "space_group": "I-4m2", "property": "Bader charges", "method": {"name": "r²SCAN, with Bader's analysis of the density", "program": "our DFT code", "known_error": "In our tests on over 100 crystals, our DFT code's and VASP's mean charges of an element differed by 0.01 e in the median, and by about 0.3 e at most, in perchlorates, where our DFT code's match a calculation with all the electrons."}, "notes": ["A Bader charge is not an oxidation state: in a salt it's usually smaller, and in an alloy it also counts how the atoms share the space.", "Our own script averages the atoms' charges, and gives any maximum of the density on a bond between two like atoms of a non-metal or metalloid to those atoms.", "The values leave out spin–orbit coupling.", "The remaining notes are on the crystal's structure and ground state.", "Few compounds of Pa have been made, so a missing competing phase is likelier than usual.", "Where empty 5f levels set the gap, that in r²SCAN can be far narrower than a hybrid functional's, and we haven't tested it against measurement.", "With spin–orbit coupling a gap in r²SCAN is usually too narrow, so it needn't be nearer the real one than the gap without."], "structure": {"cell": {"a": 6.847, "c": 6.383}, "sites": [["Sc", "2a", 0, 0, 0], ["Pa", "2c", 0, 0.5, 0.25], ["Ge", "2b", 0, 0, 0.5], ["Ge", "2d", 0, 0.5, 0.75], ["O", "8i", 0.1853, 0, 0.6864], ["O", "8i", 0.3099, 0, 0.0651]], "relaxed_in": "r²SCAN", "starting_structure": "a calculated one from the Alexandria database"}, "values": {"mean_charges_e": {"Sc": 2.2, "Pa": 3.12, "Ge": 2.47, "O": -1.28}, "mean_basin_volumes_Å3": {"Sc": 8.5, "Pa": 14.4, "Ge": 7.9, "O": 13.8}}, "ground_state": {"method": "r²SCAN", "program": "our DFT code", "energy_above_hull_meV_per_atom": 41, "magnetic_order": "none"}, "run_times": {"this_property": ["Our DFT code, r²SCAN single point with Bader charges (12 atoms, 256 k-points): 18 s on 4 vCPUs (Intel Xeon)."]}}